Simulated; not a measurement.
{"formula": "AgGa5", "space_group": "P4/mmm", "property": "relaxed structure and formation energy", "method": {"name": "r²SCAN", "program": "dft", "known_error": "On alloys and other crystals with few anions or none in our tests, it missed measured formation enthalpies by 0.05 eV per atom and volumes by 1.5% on average. Its competing phases and elements may have used any of our builds. Put on one zero, their energies agreed within 0.13 meV per atom in nine of ten, but about one magnetic run in fifty ended in another state."}, "notes": ["A learned potential took the relaxation's first steps, and DFT finished it. No distortion of lower symmetry was looked for, except any that an order of spins or orbitals brings, so the crystal may be unstable against one.", "The hull is built from a list of measured and predicted phases of these elements, in the same method. Most of those were relaxed by a learned potential and then loosely by DFT, which in a few left the potential's cell as it was.", "In our tests the cohesive energies of 22 transition metals missed by 0.4 eV per atom on average, and a compound carries its elements' errors in proportion.", "The states at the Fermi level are averaged over about 0.1 eV.", "A label such as Ga1 counts that element's sites, in the structure's order.", "The formation energy is relative to fcc Ag and α-Ga.", "Our list of phases has no other structure of this formula, so none was compared."], "structure": {"cell": {"a": 2.965, "c": 11.931}, "sites": [["Ag", "1a", 0, 0, 0], ["Ga", "1d", 0.5, 0.5, 0.5], ["Ga", "2g", 0, 0, 0.332], ["Ga", "2h", 0.5, 0.5, 0.166]], "relaxed_in": "r²SCAN", "before_relaxation": {"source": "a calculated one from the Alexandria database", "space_group": "P4/mmm", "cell": {"a": 2.913, "c": 13.059}, "sites": [["Ag", "1a", 0, 0, 0], ["Ga", "1d", 0.5, 0.5, 0.5], ["Ga", "2g", 0, 0, 0.3274], ["Ga", "2h", 0.5, 0.5, 0.1577]]}}, "values": {"formation_energy_eV_per_atom": 0.121, "energy_above_hull_meV_per_atom": 125, "cohesive_energy_eV_per_atom": 2.72, "band_gap_eV": 0.0, "states_at_fermi_level_per_eV_per_atom": 0.37, "unenhanced_sommerfeld_coefficient_mJ_per_K2_per_mol_of_atoms": 0.86, "density_g_per_cm3": 7.23, "volume_Å3_per_atom": 17.48, "magnetic_order": "none", "dimensions_of_bonding": 3, "is_polar": false, "nearest_neighbours_Å": {"Ag–Ga": 2.88, "Ga–Ga": 2.88}, "neighbours": {"Ag": "8 Ga at 2.88 Å and 4 Ag at 2.96 Å [cuboctahedron]", "Ga1": "12 Ga (8 at 2.90 and 4 at 2.96 Å) [cuboctahedron]", "Ga2": "12 Ga (4 at 2.88, 4 at 2.90 and 4 at 2.96 Å) [cuboctahedron]", "Ga3": "8 Ga (4 at 2.88 and 4 at 2.96 Å) and 4 Ag at 2.88 Å [cuboctahedron]"}, "lowest_mixture_of_other_formulas": [{"formula": "Ga", "share_of_atoms": 0.778}, {"formula": "Ag3Ga", "space_group": "R3", "share_of_atoms": 0.222, "formation_energy_eV_per_atom": -0.014, "structure_is_by_analogy": true}], "energy_above_that_mixture_meV_per_atom": 125}, "notes_on_the_results": {"notes": ["The relaxed crystal is itself among the listed phases, one from Alexandria.", "No moments survive from a start with parallel spins."]}, "run_times": {"relaxation_and_ground_state": ["The learned potential PET-MAD, first guess at the structure, which DFT may not use (6 atoms): 11 s on 4 vCPUs (AMD EPYC).", "r²SCAN single point, 3 runs (6 atoms): from 5 s (288 k-points, light settings) to 8 s (98 k-points, spin-polarised) on 4 vCPUs (AMD EPYC), summing to 20 s.", "r²SCAN relaxation (6 atoms, 507 k-points, 7 steps): 15 s on 4 vCPUs (AMD EPYC).", "r²SCAN relaxation (6 atoms, 864 k-points, 15 steps): 16 s on 16 vCPUs (AMD EPYC).", "r²SCAN single point with band energies (6 atoms, 400 k-points, bands at 207 k-points): 18 s on 4 vCPUs (AMD EPYC).", "Together these used 8.5 vCPU-minutes."]}}